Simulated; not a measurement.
{"material": "amorphous Hf₇₄Ti₁₂Ta₈Mg₆ oxide", "family": "amorphous high-κ oxides", "design": {"base": "Hf", "second": "Mg", "second_percent": 6, "third": "Ta", "third_percent": 8, "fourth": "Ti", "fourth_percent": 12, "nitrogen": 0}, "nominal_atomic_percent": {"Hf": 24.83, "Mg": 2.01, "O": 66.44, "Ta": 2.68, "Ti": 4.03}, "method": "One cell of this glass, which learned potentials quenched from the melt and DFT then relaxed. One cell's values scatter about the glass's. Springs kept the hot anions from pairing. So fast a quench leaves more disorder than a real glass has, and the composition may really crystallise or unmix. VASP then calculated the cells in r²SCAN+rVV10 at one k-point, without spin. A cell counts as relaxed if no force is over 0.15 eV/Å. A learned potential proposes how the ions follow a strain or a field, and directions in which it slides are pinned. That can leave one cell's modulus a fifth too high. The moduli are Voigt's averages, an upper bound. Neighbours are counted within 1.32 times the cation's usual distance to its three nearest anions, and their means are over the cations. The mean bond length averages each kind of bond's median. The formation energy is from the elements' crystals and molecules, whose runs had their own cutoff and k-meshes, with no correction. The electrons' responses are plain r²SCAN's. The spectrum is of independent electrons on a finer mesh, with the empty bands raised by HSE06's shift. Tauc's line is fitted where α is 30,000 to 200,000 per cm, and no gap is given where it ends well below the cells' lowest transitions. The index is at 633 nm, from ε∞ in a finite field, with that spectrum's dispersion.", "check_against_measurements": {"summary": "Against measurements on dense films and bulk glasses of oxides and oxynitrides, this method's mean error, and its root-mean-square error in a change, were: density 1% low and 5% (45 cases); Young's modulus 18% low and 21% (29 cases); index 1% high and 3% (34 cases); dielectric constant κ 3% low and 37% (76 cases); Tauc gap 13% low and 23% (31 cases, and 1 with no value). Over amorphous materials of all sorts, they were 1% high and 2% for 50 bond lengths, and 1% high and 13% for 53 coordination numbers. No formation energy or thermal conductivity was compared.", "properties": {"density": {"bar": "met", "least_change_taken_as_resolved": "12%"}, "Young's modulus": {"bar": "missed, with an error in a change of 21% (23% among films), against a bar of 11% and 64% for predicting no change", "least_change_taken_as_resolved": "26%"}, "refractive index": {"bar": "missed, with an error in a change of 4.1% among films, against a bar of 3.5% and 19% for predicting no change", "least_change_taken_as_resolved": "7%"}, "dielectric constant κ": {"bar": "missed, with an error in a change of 37% (45% among films), against a bar of 15% and 90% for predicting no change", "least_change_taken_as_resolved": "57%"}, "Tauc gap": {"bar": "missed, with an error in a change of 23%, against a bar of 9% and 39% for predicting no change", "least_change_taken_as_resolved": "26%"}, "mean bond length": {"bar": "missed, with an error in a change of 2.7% among films, against a bar of 2% and 22% for predicting no change", "least_change_taken_as_resolved": "4%"}, "mean coordination number": {"bar": "missed, with an error in a change of 13% (15% among films), against a bar of 10% and 69% for predicting no change", "least_change_taken_as_resolved": "17%"}}}, "atoms_in_the_cell": {"Hf": 25, "Mg": 2, "O": 65, "Ta": 2, "Ti": 4}, "density_g_per_cm3": 8.149, "youngs_modulus_gpa": 116.236, "mean_coordination": 6.0, "mean_bond_length_angstrom": 2.069, "formation_energy_ev_per_atom": -3.569, "bulk_modulus_gpa": 98.085, "shear_modulus_gpa": 44.621, "failures": [], "structure_from_the_learned_potential": {"cubic_cell_side_angstrom": 10.774, "positions_angstrom": {"Hf": [[5.97, 10.166, 6.716], [10.43, 3.948, 2.545], [7.235, 2.213, 8.232], [4.872, 1.276, 10.198], [5.322, 2.301, 5.584], [1.681, 9.339, 3.235], [5.64, 6.843, 7.943], [1.652, 9.626, 10.58], [9.026, 9.273, 5.155], [2.049, 6.391, 0.987], [10.338, 0.724, 2.974], [9.138, 1.928, 5.671], [7.737, 4.013, 10.746], [5.494, 6.152, 0.372], [0.554, 5.209, 5.546], [3.613, 5.083, 4.998], [9.749, 1.247, 0.002], [6.448, 7.749, 3.77], [6.696, 3.803, 3.033], [1.746, 2.238, 5.136], [8.14, 5.507, 5.337], [10.082, 4.091, 8.287], [3.161, 4.597, 8.325], [0.944, 9.648, 6.782], [0.966, 7.038, 8.707]], "Mg": [[7.189, 0.099, 2.998], [9.252, 6.877, 10.653]], "O": [[1.31, 5.379, 7.481], [9.966, 5.231, 4.07], [6.088, 1.775, 3.446], [6.874, 6.05, 6.742], [4.924, 5.431, 9.276], [4.333, 1.741, 1.269], [9.595, 5.283, 6.678], [6.952, 5.758, 3.55], [7.859, 3.457, 4.892], [2.26, 7.997, 7.378], [8.608, 8.795, 10.666], [6.524, 2.434, 10.176], [3.324, 8.479, 0.223], [8.274, 7.431, 4.811], [9.687, 7.225, 1.745], [10.454, 2.438, 4.091], [3.67, 2.632, 9.113], [5.75, 3.13, 7.303], [6.87, 9.433, 5.09], [0.777, 4.965, 1.374], [10.34, 9.34, 3.571], [5.327, 10.074, 2.928], [6.046, 4.296, 1.215], [4.552, 0.57, 6.111], [4.835, 8.468, 6.959], [1.823, 4.113, 4.221], [7.942, 4.123, 8.721], [5.949, 0.336, 8.623], [1.813, 0.948, 7.002], [3.226, 3.473, 6.324], [8.695, 0.505, 4.208], [1.333, 0.554, 3.989], [2.368, 5.939, 9.655], [7.42, 9.052, 7.872], [3.079, 10.261, 2.058], [0.066, 2.101, 1.604], [2.013, 7.581, 2.583], [6.02, 7.858, 9.741], [5.149, 4.048, 4.366], [0.29, 3.237, 6.288], [9.186, 2.289, 7.636], [8.785, 0.377, 1.579], [0.416, 10.01, 1.407], [3.558, 1.914, 4.169], [5.757, 10.245, 0.224], [4.003, 5.901, 6.912], [3.819, 5.671, 1.281], [10.452, 8.25, 6.249], [1.252, 3.28, 8.87], [2.373, 9.25, 5.171], [2.11, 6.497, 5.155], [8.511, 3.696, 1.956], [0.824, 7.731, 10.655], [0.714, 0.781, 9.895], [5.578, 7.692, 1.818], [4.626, 7.055, 4.616], [9.569, 3.125, 10.272], [0.746, 9.282, 8.758], [8.313, 0.452, 9.56], [10.128, 5.932, 9.232], [7.801, 8.967, 2.74], [10.098, 0.034, 6.215], [7.559, 5.96, 0.055], [3.119, 0.192, 9.703], [7.168, 1.195, 6.32]], "Ta": [[7.203, 9.583, 9.645], [2.037, 1.586, 8.76]], "Ti": [[3.316, 7.819, 5.893], [4.64, 9.196, 1.317], [9.344, 8.873, 1.772], [4.334, 0.946, 2.853]]}}, "structure_relaxed_by_dft": {"cubic_cell_side_angstrom": 10.754, "positions_angstrom": {"Hf": [[5.954, 10.145, 6.706], [10.426, 3.928, 2.541], [7.239, 2.194, 8.231], [4.871, 1.28, 10.187], [5.353, 2.306, 5.566], [1.671, 9.324, 3.228], [5.614, 6.826, 7.929], [1.657, 9.614, 10.573], [8.99, 9.242, 5.157], [2.05, 6.383, 0.961], [10.306, 0.72, 2.987], [9.113, 1.908, 5.665], [7.73, 4.014, 10.717], [5.478, 6.139, 0.376], [0.542, 5.206, 5.532], [3.6, 5.071, 4.98], [9.741, 1.258, 0.01], [6.438, 7.72, 3.765], [6.683, 3.791, 3.012], [1.744, 2.229, 5.14], [8.121, 5.481, 5.32], [10.085, 4.084, 8.266], [3.148, 4.586, 8.307], [0.948, 9.639, 6.756], [0.945, 7.041, 8.687]], "Mg": [[7.175, 0.101, 2.943], [9.231, 6.874, 10.633]], "O": [[1.285, 5.372, 7.469], [9.922, 5.194, 4.065], [6.079, 1.765, 3.417], [6.842, 6.06, 6.705], [4.901, 5.42, 9.268], [4.31, 1.75, 1.268], [9.564, 5.268, 6.667], [6.932, 5.735, 3.535], [7.802, 3.423, 4.892], [2.248, 7.978, 7.358], [8.605, 8.792, 10.649], [6.523, 2.424, 10.176], [3.333, 8.448, 0.212], [8.278, 7.4, 4.78], [9.654, 7.193, 1.756], [10.421, 2.428, 4.094], [3.678, 2.624, 9.094], [5.747, 3.109, 7.301], [6.836, 9.373, 5.09], [0.772, 4.958, 1.354], [10.322, 9.317, 3.576], [5.308, 10.059, 2.925], [6.034, 4.292, 1.2], [4.551, 0.576, 6.075], [4.815, 8.457, 6.963], [1.803, 4.105, 4.212], [7.93, 4.111, 8.702], [5.927, 0.321, 8.614], [1.815, 0.941, 6.986], [3.206, 3.479, 6.316], [8.652, 0.481, 4.206], [1.338, 0.554, 3.985], [2.362, 5.946, 9.629], [7.451, 9.062, 7.833], [3.067, 10.234, 2.035], [0.072, 2.09, 1.611], [2.004, 7.57, 2.565], [6.014, 7.863, 9.709], [5.147, 4.04, 4.362], [0.29, 3.232, 6.28], [9.184, 2.282, 7.626], [8.764, 0.388, 1.581], [0.416, 10.0, 1.417], [3.552, 1.938, 4.159], [5.771, 10.238, 0.237], [3.985, 5.899, 6.901], [3.814, 5.659, 1.304], [10.419, 8.233, 6.264], [1.273, 3.284, 8.849], [2.358, 9.224, 5.159], [2.104, 6.487, 5.146], [8.5, 3.677, 1.947], [0.807, 7.739, 10.637], [0.72, 0.785, 9.889], [5.576, 7.679, 1.817], [4.616, 7.037, 4.602], [9.574, 3.131, 10.248], [0.78, 9.284, 8.735], [8.296, 0.473, 9.544], [10.102, 5.92, 9.22], [7.784, 8.953, 2.739], [10.088, 0.047, 6.186], [7.542, 5.964, 0.055], [3.126, 0.194, 9.7], [7.167, 1.168, 6.323]], "Ta": [[7.197, 9.568, 9.617], [2.049, 1.577, 8.748]], "Ti": [[3.312, 7.799, 5.889], [4.64, 9.178, 1.313], [9.33, 8.847, 1.782], [4.31, 0.954, 2.85]]}}, "run_times": ["melt and quench on the learned potential PET-MAD-S 1.6 (with VASP's single points, to correct its pressure), 6 runs (98 to 102 atoms): 3,317 to 5,145 s each on 4 vCPUs (Intel Xeon).", "r²SCAN+rVV10 relaxation in VASP, 6 runs (98 to 102 atoms): 522 to 1,777 s each on 16 vCPUs (AMD EPYC, Intel Xeon).", "r²SCAN response to a field in VASP, 4 runs (98 to 102 atoms): 1,626 to 2,177 s each on 16 vCPUs (AMD EPYC).", "r²SCAN+rVV10 force constants in VASP, 4 runs (98 to 102 atoms): 853 to 1,367 s each on 16 vCPUs (AMD EPYC, Intel Xeon).", "r²SCAN+rVV10 elastic constants in VASP, 6 runs (98 to 102 atoms): 1,011 to 2,155 s each on 16 vCPUs (AMD EPYC, Intel Xeon).", "HSE06 levels in VASP, 4 runs (98 to 102 atoms): 178 to 497 s each on 16 vCPUs (AMD EPYC, Intel Xeon).", "r²SCAN optical spectrum in VASP, 4 runs (98 to 102 atoms): 886 to 1,095 s each on 16 vCPUs (AMD EPYC)."]}